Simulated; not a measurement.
{"formula": "LaAlV2O8", "space_group": "P-3m1", "property": "electronic permittivity and Born charges", "method": {"name": "HSE06 perturbation theory, with the ions held, on the structure from r²SCAN", "program": "dft", "known_error": "In our tests of HSE06 on 19 crystals without moments, the electronic permittivity was typically 2% from the measured one, and at worst 35% too low."}, "notes": ["The indices and the reflectance, at normal incidence, hold well below the gap and above the vibrations, and the polarisability is by Clausius and Mossotti's relation. A single permittivity is a mean over directions, and the single index and the reflectance follow from the mean electronic permittivity. The principal indices are listed lowest first, and the birefringence is their spread.", "Tensors have x along a and y in the plane of a and b, and a Born tensor is that of the atom at its site's listed position, with a row for each direction of the field. An element's sites are numbered in the structure's order.", "The remaining notes are on the crystal's structure and ground state.", "In our tests on thirteen oxides of pentavalent V, the gap in r²SCAN was from 13% narrower than the measured one to 30% wider, and more often wider."], "caution": "Some of these results are doubtful; see the notes after them.", "values": {"electronic_permittivity": 3.53, "refractive_index": 1.88, "principal_refractive_indices": [1.798, 1.919, 1.919], "birefringence": 0.12, "reflectance_below_the_gap": 0.093, "electronic_polarisability_Å3_per_formula_unit": 17.8, "electronic_permittivity_tensor": [[3.68, 0, 0], [0, 3.68, 0], [0, 0, 3.23]], "born_charges_e": [{"site": "La", "mean": 4.14, "tensor": [[4.35, 0, 0], [0, 4.35, 0], [0, 0, 3.71]]}, {"site": "Al", "mean": 4.44, "tensor": [[4.32, 0, 0], [0, 4.32, 0], [0, 0, 4.67]]}, {"site": "V", "mean": 3.74, "tensor": [[4.14, 0, 0], [0, 4.14, 0], [0, 0, 2.95]]}, {"site": "O1", "mean": -1.41, "tensor": [[-1.06, 0, 0], [0, -1.06, 0], [0, 0, -2.11]]}, {"site": "O2", "mean": -2.21, "tensor": [[-3.2, 1.26, 0.38], [1.26, -1.74, -0.22], [0.47, -0.27, -1.67]]}]}, "structure": {"cell": {"a": 5.386, "c": 6.493}, "sites": [["La", "1a", 0, 0, 0], ["Al", "1b", 0, 0, 0.5], ["V", "2d", "1/3", "2/3", 0.2443], ["O", "2d", "1/3", "2/3", 0.9888], ["O", "6i", 0.1566, 0.8434, 0.3179]], "relaxed_in": "r²SCAN", "starting_structure": "a calculated one from the Alexandria database"}, "ground_state": {"method": "r²SCAN", "program": "dft", "energy_above_hull_meV_per_atom": 39, "magnetic_order": "none"}, "notes_on_the_results": {"notes": ["The structure's stability wasn't tested in HSE06. In r²SCAN a vibration at Γ is imaginary, at 63i cm⁻¹."]}, "run_times": {"this_property": ["HSE06 single point (12 atoms, 18 k-points): 8 s on 16 vCPUs (Intel Xeon).", "HSE06 DFPT permittivity and Born charges with their ground state (12 atoms, 18 k-points, further k-points of its own for the field's response): 39 s on 16 vCPUs (Intel Xeon).", "Together these used 13 vCPU-minutes."]}}